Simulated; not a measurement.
{"series": "A molecule breaks one of a surface atom's bonds (the etchant: HI; the proton's relay: none; the atom's end groups: (OH); the atom's bonds to the solid: 3; the kind of bond: an end group's)", "what_changes": "the surface and its site", "about": "These values are gathered from the members' own records, and the series may have further members that aren't given here. A pair of members is compared in the methods that have both. The methods disagree on it if two put it in opposite orders, each by more than any stated margin, and it's otherwise too close to tell if one is within that margin. Signs are counted likewise. A percentage is null where the mean size is within the margin. Agreement between methods doesn't show that they're right.", "quantities": [{"quantity": "the largest rise on the whole way from the reactants to the products, any desorption included, in eV", "methods_and_checks": ["Plane-wave PAW DFT on slabs in the DFT code, with no zero-point terms. A learned potential proposed the structures, r²SCAN+rVV10 converged them, and any other method is a single point on those. Where 17 saddles from the same search were set against experiments, mostly for small molecules on silicon and metals, r²SCAN+rVV10's energy from the gas was off by 0.38 eV on average (70% of their mean size), and too low in 16. Against seven measured activation energies of eliminations from silanes, halodisilanes and germanes in the gas, r²SCAN+rVV10 with zero-point terms was off by 0.18 eV on average (8%), and missed our mark on the changes between like reactions (0.28 eV off, or about 100% of their mean size). On those molecules ωB97M-V (7%) and CCSD(T) (5%) met our marks. The highest step of one atom's removal didn't predict the measured activation energies of eight whole etches of Si and SiO₂, and missed our mark. Three of those, all by halogens or their atoms, had a stage for which no path to a stable product was found, and the other five were off by 0.8 eV on average (about 80%). RPBE has no dispersion term, so can put a state that dispersion binds, as it does a large adsorbed molecule, far too high. The methods' agreement is therefore also counted without it. A value “on a cluster” is a hybrid's on the slab, corrected to the named method on a cluster that is cut from it, and so isn't independent of that hybrid's."], "members": [{"member": "amorphous SiO₂ with 4.1 OH per nm²; site 1; (*O)₃Si(OH); bond to OH", "note": "Its own record lists a doubt. In its adsorbed state a proton is shared or has passed to a base.", "r²SCAN+rVV10": 1.19, "CCSD(T) on a cluster": 1.05, "HSE06-D3(BJ)": 1.1, "rev-vdW-DF2": 1.12, "RPBE": 1.03, "ωB97M-V": 0.98}, {"member": "α-cristobalite SiO₂(101) with 4.9 single silanols per nm²; site 1; (*O)₃Si(OH); bond to OH", "r²SCAN+rVV10": 1.0, "CCSD(T) on a cluster": 1.16, "HSE06-D3(BJ)": 0.96, "rev-vdW-DF2": 1.01, "RPBE": 1.17, "ωB97M-V": 1.01}], "agreement": {"margin": 0.03, "all methods but CCSD(T) on a cluster and RPBE": {"on_each_member's_sign": {"agree": 2, "disagree": 0}, "on_each_pair's_order": {"agree": 0, "disagree": 0, "too_close_to_tell": 1}}, "all methods": {"on_each_member's_sign": {"agree": 2, "disagree": 0}, "on_each_pair's_order": {"agree": 0, "disagree": 1}}, "HSE06-D3(BJ) against r²SCAN+rVV10": {"on_each_member's_sign": {"agree": 2, "disagree": 0}, "on_each_pair's_order": {"agree": 1, "disagree": 0}, "mean_difference": -0.065, "mean_absolute_difference_as_percent_of_the_mean_size": 5.9, "mean_absolute_difference_in_changes_between_members_as_percent_of_their_mean_size": 26.3}, "rev-vdW-DF2 against r²SCAN+rVV10": {"on_each_member's_sign": {"agree": 2, "disagree": 0}, "on_each_pair's_order": {"agree": 1, "disagree": 0}, "mean_difference": -0.03, "mean_absolute_difference_as_percent_of_the_mean_size": 3.7, "mean_absolute_difference_in_changes_between_members_as_percent_of_their_mean_size": 42.1}, "ωB97M-V against r²SCAN+rVV10": {"on_each_member's_sign": {"agree": 2, "disagree": 0}, "on_each_pair's_order": {"agree": 0, "disagree": 0, "too_close_to_tell": 1}, "mean_difference": -0.1, "mean_absolute_difference_as_percent_of_the_mean_size": 10.0, "mean_absolute_difference_in_changes_between_members_as_percent_of_their_mean_size": 115.8}, "CCSD(T) on a cluster against r²SCAN+rVV10": {"on_each_member's_sign": {"agree": 2, "disagree": 0}, "on_each_pair's_order": {"agree": 0, "disagree": 1}, "mean_difference": 0.01, "mean_absolute_difference_as_percent_of_the_mean_size": 13.7, "mean_absolute_difference_in_changes_between_members_as_percent_of_their_mean_size": 157.9}, "RPBE against r²SCAN+rVV10": {"on_each_member's_sign": {"agree": 2, "disagree": 0}, "on_each_pair's_order": {"agree": 0, "disagree": 1}, "mean_difference": 0.005, "mean_absolute_difference_as_percent_of_the_mean_size": 15.1, "mean_absolute_difference_in_changes_between_members_as_percent_of_their_mean_size": 173.7}}}, {"quantity": "the adsorption energy, in eV", "methods_and_checks": ["Plane-wave PAW DFT on slabs in the DFT code, with no zero-point terms. A learned potential proposed the structures, r²SCAN+rVV10 converged them, and any other method is a single point on those. Where 17 saddles from the same search were set against experiments, mostly for small molecules on silicon and metals, r²SCAN+rVV10's energy from the gas was off by 0.38 eV on average (70% of their mean size), and too low in 16. Against seven measured activation energies of eliminations from silanes, halodisilanes and germanes in the gas, r²SCAN+rVV10 with zero-point terms was off by 0.18 eV on average (8%), and missed our mark on the changes between like reactions (0.28 eV off, or about 100% of their mean size). On those molecules ωB97M-V (7%) and CCSD(T) (5%) met our marks. The highest step of one atom's removal didn't predict the measured activation energies of eight whole etches of Si and SiO₂, and missed our mark. Three of those, all by halogens or their atoms, had a stage for which no path to a stable product was found, and the other five were off by 0.8 eV on average (about 80%). RPBE has no dispersion term, so can put a state that dispersion binds, as it does a large adsorbed molecule, far too high. The methods' agreement is therefore also counted without it. A value “on a cluster” is a hybrid's on the slab, corrected to the named method on a cluster that is cut from it, and so isn't independent of that hybrid's."], "members": [{"member": "amorphous SiO₂ with 4.1 OH per nm²; site 1; (*O)₃Si(OH); bond to OH", "note": "Its own record lists a doubt. In its adsorbed state a proton is shared or has passed to a base.", "r²SCAN+rVV10": -0.43, "CCSD(T) on a cluster": -0.11, "HSE06-D3(BJ)": -0.46, "rev-vdW-DF2": -0.32, "RPBE": 0.1, "ωB97M-V": -0.22}, {"member": "α-cristobalite SiO₂(101) with 4.9 single silanols per nm²; site 1; (*O)₃Si(OH); bond to OH", "r²SCAN+rVV10": -0.35, "CCSD(T) on a cluster": -0.28, "HSE06-D3(BJ)": -0.42, "rev-vdW-DF2": -0.32, "RPBE": -0.03, "ωB97M-V": -0.28}], "agreement": {"margin": 0.03, "all methods but CCSD(T) on a cluster and RPBE": {"on_each_member's_sign": {"agree": 2, "disagree": 0}, "on_each_pair's_order": {"agree": 0, "disagree": 1}}, "all methods": {"on_each_member's_sign": {"agree": 0, "disagree": 1, "too_close_to_tell": 1}, "on_each_pair's_order": {"agree": 0, "disagree": 1}}, "HSE06-D3(BJ) against r²SCAN+rVV10": {"on_each_member's_sign": {"agree": 2, "disagree": 0}, "on_each_pair's_order": {"agree": 1, "disagree": 0}, "mean_difference": -0.05, "mean_absolute_difference_as_percent_of_the_mean_size": 12.8, "mean_absolute_difference_in_changes_between_members_as_percent_of_their_mean_size": 50.0}, "rev-vdW-DF2 against r²SCAN+rVV10": {"on_each_member's_sign": {"agree": 2, "disagree": 0}, "on_each_pair's_order": {"agree": 0, "disagree": 0, "too_close_to_tell": 1}, "mean_difference": 0.07, "mean_absolute_difference_as_percent_of_the_mean_size": 17.9, "mean_absolute_difference_in_changes_between_members_as_percent_of_their_mean_size": 100.0}, "ωB97M-V against r²SCAN+rVV10": {"on_each_member's_sign": {"agree": 2, "disagree": 0}, "on_each_pair's_order": {"agree": 0, "disagree": 1}, "mean_difference": 0.14, "mean_absolute_difference_as_percent_of_the_mean_size": 35.9, "mean_absolute_difference_in_changes_between_members_as_percent_of_their_mean_size": 175.0}, "CCSD(T) on a cluster against r²SCAN+rVV10": {"on_each_member's_sign": {"agree": 2, "disagree": 0}, "on_each_pair's_order": {"agree": 0, "disagree": 1}, "mean_difference": 0.195, "mean_absolute_difference_as_percent_of_the_mean_size": 50.0, "mean_absolute_difference_in_changes_between_members_as_percent_of_their_mean_size": 312.5}, "RPBE against r²SCAN+rVV10": {"on_each_member's_sign": {"agree": 0, "disagree": 1, "too_close_to_tell": 1}, "on_each_pair's_order": {"agree": 0, "disagree": 1}, "mean_difference": 0.425, "mean_absolute_difference_as_percent_of_the_mean_size": 109.0, "mean_absolute_difference_in_changes_between_members_as_percent_of_their_mean_size": 262.5}}}, {"quantity": "the reaction energy, in eV", "methods_and_checks": ["Plane-wave PAW DFT on slabs in the DFT code, with no zero-point terms. A learned potential proposed the structures, r²SCAN+rVV10 converged them, and any other method is a single point on those. Where 17 saddles from the same search were set against experiments, mostly for small molecules on silicon and metals, r²SCAN+rVV10's energy from the gas was off by 0.38 eV on average (70% of their mean size), and too low in 16. Against seven measured activation energies of eliminations from silanes, halodisilanes and germanes in the gas, r²SCAN+rVV10 with zero-point terms was off by 0.18 eV on average (8%), and missed our mark on the changes between like reactions (0.28 eV off, or about 100% of their mean size). On those molecules ωB97M-V (7%) and CCSD(T) (5%) met our marks. The highest step of one atom's removal didn't predict the measured activation energies of eight whole etches of Si and SiO₂, and missed our mark. Three of those, all by halogens or their atoms, had a stage for which no path to a stable product was found, and the other five were off by 0.8 eV on average (about 80%). RPBE has no dispersion term, so can put a state that dispersion binds, as it does a large adsorbed molecule, far too high. The methods' agreement is therefore also counted without it. A value “on a cluster” is a hybrid's on the slab, corrected to the named method on a cluster that is cut from it, and so isn't independent of that hybrid's."], "members": [{"member": "amorphous SiO₂ with 4.1 OH per nm²; site 1; (*O)₃Si(OH); bond to OH", "note": "Its own record lists a doubt. In its adsorbed state a proton is shared or has passed to a base.", "r²SCAN+rVV10": 0.76, "CCSD(T) on a cluster": 0.74, "HSE06-D3(BJ)": 0.63, "rev-vdW-DF2": 0.75, "RPBE": 0.77, "ωB97M-V": 0.7}, {"member": "α-cristobalite SiO₂(101) with 4.9 single silanols per nm²; site 1; (*O)₃Si(OH); bond to OH", "note": "It's to the lowest product found. The path's own is +0.47 eV in r²SCAN+rVV10.", "r²SCAN+rVV10": 0.4, "CCSD(T) on a cluster": 0.43, "HSE06-D3(BJ)": 0.2, "rev-vdW-DF2": 0.37, "RPBE": 0.37, "ωB97M-V": 0.39}], "agreement": {"margin": 0.03, "all methods but CCSD(T) on a cluster and RPBE": {"on_each_member's_sign": {"agree": 2, "disagree": 0}, "on_each_pair's_order": {"agree": 1, "disagree": 0}}, "all methods": {"on_each_member's_sign": {"agree": 2, "disagree": 0}, "on_each_pair's_order": {"agree": 1, "disagree": 0}}, "HSE06-D3(BJ) against r²SCAN+rVV10": {"on_each_member's_sign": {"agree": 2, "disagree": 0}, "on_each_pair's_order": {"agree": 1, "disagree": 0}, "mean_difference": -0.165, "mean_absolute_difference_as_percent_of_the_mean_size": 28.4, "mean_absolute_difference_in_changes_between_members_as_percent_of_their_mean_size": 19.4}, "rev-vdW-DF2 against r²SCAN+rVV10": {"on_each_member's_sign": {"agree": 2, "disagree": 0}, "on_each_pair's_order": {"agree": 1, "disagree": 0}, "mean_difference": -0.02, "mean_absolute_difference_as_percent_of_the_mean_size": 3.4, "mean_absolute_difference_in_changes_between_members_as_percent_of_their_mean_size": 5.6}, "ωB97M-V against r²SCAN+rVV10": {"on_each_member's_sign": {"agree": 2, "disagree": 0}, "on_each_pair's_order": {"agree": 1, "disagree": 0}, "mean_difference": -0.035, "mean_absolute_difference_as_percent_of_the_mean_size": 6.0, "mean_absolute_difference_in_changes_between_members_as_percent_of_their_mean_size": 13.9}, "CCSD(T) on a cluster against r²SCAN+rVV10": {"on_each_member's_sign": {"agree": 2, "disagree": 0}, "on_each_pair's_order": {"agree": 1, "disagree": 0}, "mean_difference": 0.005, "mean_absolute_difference_as_percent_of_the_mean_size": 4.3, "mean_absolute_difference_in_changes_between_members_as_percent_of_their_mean_size": 13.9}, "RPBE against r²SCAN+rVV10": {"on_each_member's_sign": {"agree": 2, "disagree": 0}, "on_each_pair's_order": {"agree": 1, "disagree": 0}, "mean_difference": -0.01, "mean_absolute_difference_as_percent_of_the_mean_size": 3.4, "mean_absolute_difference_in_changes_between_members_as_percent_of_their_mean_size": 11.1}}}]}